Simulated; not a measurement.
{"step": "Ru(EtCp)(dmpd)* + O* → Ru(CH3C(CH)CHC(CH2)CH3)(EtCp)* + OH*", "covered_by": "O*, 12 in the cell, or 7.5 a nm²", "abbreviations": {"dmpd": "2,4-dimethylpentadienyl, C7H11", "EtCp": "ethylcyclopentadienyl, C7H9"}, "face": "Ru(0001)", "about": "Part of a network of reactions for the thermal atomic layer deposition of Ru on itself. The slab was cut from the crystal at rev-vdW-DF2's lattice (a = 2.711, c = 4.276 Å), and is 6.4 Å thick, with its lowest 50% of atoms held. In rev-vdW-DF2's tests of this slab with Cl, CO and an adatom, a finer k-mesh than the energies' moved an energy of adsorption by up to 0.01 eV (0.5%), a wider cell (where the site was the same) by 0.01 eV (0.6%), and more held layers by 0.07 eV (3.3%), where the percentages are of those energies' mean size.", "method": "Plane-wave PAW DFT in our DFT code. rev-vdW-DF2 made the structures and vibrations, from starts that learned potentials proposed, and r²SCAN+rVV10, optB88-vdW and RPBE are single points on those structures. optB88-vdW is close kin to rev-vdW-DF2, so their agreement shows little. RPBE has no dispersion, so it binds large fragments too weakly, to the slab and to each other. A star marks what is adsorbed. Energies are electronic, with no zero-point energy unless they say so. PET-MAD ran with D3 dispersion. The slab is Ru100, with its lowest 50 atoms held, in a cell of 1.59 nm² by 30 Å, with a dipole correction. Its k-mesh is 2×2 shifted for structures and 3×3 shifted for energies, which are extrapolated from a Gaussian smearing of 0.2 eV. Each energy had a search for lower electronic states. rev-vdW-DF2's also tested for a magnet, and the other methods have spin only where it found one. In a bond or a structure the slab's atoms are marked (s) and the layer's (l), and z is from the slab's highest atom under the layer alone. Atoms count as bonded within 1.22 times the sum of their covalent radii plus 0.1 Å, and hollows of different stacking aren't told apart. Wavenumbers are with the slab held still, so by the reduced mass the stretch of a bond to one of its atoms is too low, by up to about half where that atom is much the lighter. The layer is held still too, so the stretch of a heavy atom's bond to one of its light atoms can be several times too low. The layer's copies are spectators, and whatever the equation names is added to them. Every structure has that same count, which stay whole on the slab but are arranged anew, and its energy is taken against the layer alone, as its own search arranged it, which needn't be the lowest way. What is added can squeeze the spectators into the rest of a small cell, which can cost more than on a wide face at this coverage. Only a metal atom that is added, bare or in a complex, may bond to spectators, and not if one of its ligands is their like. Any other bond to one counts as another species, and so as another step. Whether such a layer would form, or last at a process's temperature, isn't tested here. Each reactant and product is at its lowest found, in a cell of its own with the whole layer. But Ru(EtCp)(dmpd)* was sought by landing the free molecule, so a lower form may lie behind a barrier. A path may pass through such a form, and the values still count from the given one.", "the_layer_alone_in_rev-vdW-DF2": {"copies_by_their_bonds": {"O to 3 Ru": 12}}, "search": "The learned potential PET-MAD began 18 scans and 40 guesses with the bonds half made, tried tops in 112 further arrangements of the spectators, and refined the lowest. DFT tried 3 of its lowest paths, and a lower one may exist. Moves between sites, of the spectators too, are taken to be faster than the step.", "known_errors": ["Against 15 barriers of small molecules on Ru, Rh, Ir and NiAl, derived from measurements (three are those of functionals that match molecular beams, one of them RPBE), the mean absolute error was 0.41 eV (46% of the mean size) in rev-vdW-DF2, 0.50 (55%) in r²SCAN+rVV10, 0.35 (39%) in optB88-vdW and 0.16 (18%) in RPBE. On average rev-vdW-DF2 put the 7 from the gas 0.56 eV (77%) too low, the 5 splittings on the surface 0.29 eV (31%) too low and the 3 recombinations 0.28 eV (22%) too high. In rev-vdW-DF2, 29 differences between them of over 0.2 eV (0.87 on average) were 58% off, and 86% had the right sign. So rev-vdW-DF2 missed our pass mark (0.2 eV and 25%, with differences under 50% off and 85% right in sign). RPBE met it. Trends between faces are barely tested. No measured case had a halogen, a precursor or a large ligand, or was on Mo or a silicide.", "In all 26 whole reactions that were checked against tabulated enthalpies (of metal halides, carbonyls and RuO₄), all four methods put the way from the gaseous precursor to the film too far uphill, by a mean 1.6 to 1.9 eV a molecule (47% to 57% of the mean size). Their spread doesn't show this error, and how it's shared among the steps is unknown.", "That check is of clean faces. Among spectators only two values were checked, water's binding among O on Ru and CO's barrier to burning among O on Rh (with 0.44 of a layer, against the measured 0.5), and the mean absolute error was 0.18 eV (20% of the mean size) in rev-vdW-DF2, 0.33 (37%) in r²SCAN+rVV10, 0.18 (21%) in optB88-vdW and 0.27 (30%) in RPBE. These are too few for a pass.", "A lower arrangement may exist. A fragment that is no step's reactant has seldom had such a start.", "Of 161 random states and tops on covered faces, a search twice as long from another seed found one lower by over 0.1 eV for 29 (18%), by 1.12 eV at most, and only a higher one for 25. It found one for 1 of the 2 that had none.", "In 14 random cases with no spin in the narrower cells, VASP's r²SCAN+rVV10 gave the saddles' heights over their two ends within 0.008 eV of this program's on average (1.0% of their mean size), and 0.04 eV at worst."], "outcome": "The top is a saddle that was converged on DFT's forces, with a negative curvature along its mode. DFT relaxations from its two sides gave the structures before and after it. Those could stop at 0.05 eV/Å, so either may be a shelf and no true minimum.", "top_above_the_reactants_eV": {"covered": {"rev-vdW-DF2": 0.76, "r²SCAN+rVV10": 0.77, "optB88-vdW": 0.93, "RPBE": 1.06, "range": "0.30 eV, 34% of their mean size (0.17 eV without RPBE)"}, "clean": {"rev-vdW-DF2": 1.08, "r²SCAN+rVV10": 1.16, "optB88-vdW": 1.1, "RPBE": 1.23}}, "rise_of_the_top_from_the_clean_face_eV": {"rev-vdW-DF2": 0.43, "r²SCAN+rVV10": 0.62, "optB88-vdW": 0.36, "RPBE": 0.33, "range": "0.29 eV, 67% of their mean size (0.26 eV without RPBE)", "signs": "agree"}, "rates": {"about": "By transition-state theory, at kT/h over the highest in free energy of the top and the two sides, with no tunnelling, diffusion or count of equivalent paths. Where two fragments meet, a constant is per site, and is to be multiplied by both coverages. The adsorbate's atoms vibrate harmonically on a rigid slab, with imaginary modes and those under 50 cm⁻¹ raised to that, which understates the entropy of what is loosely bound. They leave out the layer's own vibrations and the entropy of its arrangements. The products apart have no energy here, so no rise to them is counted.", "°C": [200, 300, 400], "forward": {"rev-vdW-DF2_zero_point_change_to_the_top_eV": -0.18, "rev-vdW-DF2_prefactor_over_the_top_at_300_°C_per_s": "1.0e+13", "log10_rate_constant_per_s": {"rev-vdW-DF2": [6.8, 7.9, 8.8], "r²SCAN+rVV10": [6.6, 7.8, 8.7], "optB88-vdW": [5.0, 6.5, 7.5], "RPBE": [3.6, 5.3, 6.5], "range": [3.2, 2.6, 2.3], "range_without_RPBE": [1.8, 1.4, 1.3]}}}, "in_rev-vdW-DF2": {"apart": {"Ru(EtCp)(dmpd)*": "C to 1 Ru", "O*": "O to 3 Ru"}, "along_the_path": {"before": {"eV_against_the_top_on_the_structures_mesh": -0.74, "parting_C13–H14_Å": 1.15, "forming_H14–O36_Å": 2.3, "bonded": "H to 1 Ru; C to 1 Ru; O to 3 Ru"}, "top": {"eV_against_the_top_on_the_structures_mesh": 0.0, "parting_C13–H14_Å": 1.51, "forming_H14–O36_Å": 1.33, "bonded": "C to 1 Ru (×2); H to 1 Ru; O to 3 Ru"}, "after": {"eV_against_the_top_on_the_structures_mesh": -0.47, "parting_C13–H14_Å": 2.33, "forming_H14–O36_Å": 1.0, "bonded": "C to 1 Ru (×2); O to 3 Ru"}}, "at_the_top": {"bonds_to_the_slab_Å": {"C2–Ru(s)": [2.38], "H3–Ru(s)": [2.0], "C13–Ru(s)": [2.2], "O36–Ru(s)": [2.05, 2.09, 2.34]}, "own_bonds_Å": {"Ru1–C2": 2.22, "Ru1–C5": 2.22, "C2–C5": 1.43, "C5–C6": 1.5, "Ru1–C10": 2.22, "C5–C10": 1.43, "Ru1–C12": 2.19, "C10–C12": 1.43, "Ru1–C13": 2.28, "C12–C13": 1.45, "C12–C16": 1.51, "C20–C24": 1.54, "Ru1–C27": 2.19, "C24–C27": 1.5, "Ru1–C28": 2.21, "C27–C28": 1.44, "Ru1–C30": 2.22, "C28–C30": 1.43, "Ru1–C32": 2.2, "C30–C32": 1.43, "Ru1–C34": 2.18, "C27–C34": 1.44, "C32–C34": 1.44}, "bader_charge_e": -0.3, "bader_charges_e": {"Ru1": 0.71, "C2": -0.28, "C5": -0.04, "C6": 0.03, "C10": -0.07, "C12": -0.05, "C13": -0.41, "C16": 0.03, "C20": 0.03, "C24": 0.08, "C27": -0.08, "C28": -0.11, "C30": -0.08, "C32": -0.09, "C34": -0.11, "O36": -0.91}, "work_function_eV": {"the_layer_alone": 6.06, "with_it": 4.24}, "wavenumbers_cm-1": "1406i 18 35 43 68 72 77 82 123 130 139 148 153 160 210 213 241 246 259 301 308 314 321 343 386 398 415 417 444 454 478 512 527 578 585 591 595 665 727 771 785 813 821 827 833 863 886 893 901 907 912 941 959 970 990 1005 1009 1014 1022 1028 1030 1044 1053 1134 1150 1200 1208 1218 1251 1286 1298 1328 1343 1349 1352 1356 1360 1368 1387 1391 1427 1428 1430 1436 1443 1446 1447 1464 1477 2618 2935 2937 2942 2950 2976 2977 2993 2998 3018 3020 3022 3028 3054 3092 3122 3127 3133 3142", "to_the_nearest_spectators_Å": ["H15–O(l) 2.07", "H4–O(l) 2.24", "C12–O(l) 2.94"], "structure_Å": "Ru1 0.00 0.00 3.76; C2 -1.54 0.52 2.24; H3 -0.73 0.09 1.59; H4 -2.47 -0.03 2.34; C5 -1.35 1.64 3.11; C6 -2.56 2.20 3.80; H7 -2.30 2.65 4.78; H8 -2.98 3.00 3.17; H9 -3.34 1.44 3.94; C10 -0.07 2.19 3.41; H11 -0.07 2.98 4.17; C12 1.21 1.68 3.05; C13 1.43 0.62 2.09; H14 0.97 -0.81 2.12; H15 2.46 0.27 2.23; C16 2.41 2.30 3.72; H17 2.81 3.10 3.08; H18 3.21 1.56 3.86; H19 2.16 2.74 4.70; C20 -0.42 0.11 8.38; H21 -1.23 -0.63 8.46; H22 0.53 -0.40 8.61; H23 -0.59 0.89 9.14; C24 -0.38 0.73 6.97; H25 -1.33 1.26 6.77; H26 0.42 1.48 6.92; C27 -0.16 -0.31 5.92; C28 1.11 -0.82 5.48; H29 2.09 -0.46 5.80; C30 0.88 -1.88 4.55; H31 1.64 -2.43 4.00; C32 -0.54 -2.04 4.39; H33 -1.03 -2.75 3.73; C34 -1.17 -1.07 5.24; H35 -2.25 -0.94 5.36; O36 1.11 -1.95 1.45; Ru(s) -1.48 0.82 -0.12; Ru(s) 1.20 0.85 -0.09; Ru(s) 1.23 -3.75 -0.04; Ru(s) -0.07 -1.53 -0.18; Ru(s) 2.49 -1.52 -0.06; O(l) 3.90 -0.72 1.12; O(l) -4.24 -0.71 1.14; O(l) 1.27 3.92 1.16"}}, "notes": ["Some of the clean face's values are from a cell of another width."], "run_times": ["a search for a fragment's layers with the learned potential PET-MAD (137 atoms): 3,325 s on 16 vCPUs (AMD EPYC).", "anneals by molecular dynamics, and relaxations with a learned potential, and not DFT (112 atoms): 113 s on one shared H100.", "relaxations with a learned potential, and not DFT (112 atoms): 1 s on one shared H100.", "rev-vdW-DF2 relaxation of a slab in our DFT code, 4 runs (112 atoms): 83 to 99 s each on 16 vCPUs (AMD EPYC).", "rev-vdW-DF2 single point on a slab in our DFT code, with a search for lower electronic states, 3 runs (112 atoms): 63 to 832 s each on 16 vCPUs (AMD EPYC).", "a search for a fragment's poses with the learned potential PET-MAD (135 atoms): 786 s on 16 vCPUs (AMD EPYC).", "a search for a step's saddles with the learned potential PET-MAD, 2 runs (136 to 148 atoms): 1,784 to 2,064 s each on 16 vCPUs (AMD EPYC).", "a search for a fragment's poses among spectators with the learned potential PET-MAD (147 atoms): 390 s on 16 vCPUs (AMD EPYC).", "rev-vdW-DF2 search for a saddle and its ends in our DFT code, with the learned potential PET-MAD choosing the steps (148 atoms): 3,065 s on 16 vCPUs (AMD EPYC).", "r²SCAN+rVV10 single point on a slab in our DFT code, with a search for lower electronic states, 2 runs (112 to 148 atoms): 356 to 900 s each on 16 vCPUs (AMD EPYC).", "optB88-vdW single point on a slab in our DFT code, with a search for lower electronic states, 2 runs (112 to 148 atoms): 100 to 236 s each on 16 vCPUs (AMD EPYC).", "RPBE single point on a slab in our DFT code, with a search for lower electronic states, 2 runs (112 to 148 atoms): 85 to 175 s each on 16 vCPUs (AMD EPYC).", "a run of our DFT code that needed more memory (148 atoms): 393 s on 16 vCPUs (AMD EPYC).", "rev-vdW-DF2 single point on a slab in our DFT code, with a search for lower electronic states (148 atoms): 674 s on 32 vCPUs (AMD EPYC).", "rev-vdW-DF2 force constants of an adsorbate by finite differences in our DFT code, 6 runs (148 atoms): 2,272 to 3,258 s each on 16 vCPUs (AMD EPYC)."]}